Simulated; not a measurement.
{"formula": "GaAsO4", "space_group": "C222_1", "property": "effective masses", "method": {"name": "r²SCAN without spin–orbit coupling or phonons, as the bare bands' conductivity masses, averaged over each edge's carriers at 300 K", "program": "The DFT code and BoltzTraP2 26.3.1"}, "notes": ["A carrier's mass is the harmonic mean over directions.", "The distance to the next band is the least at one k-point, among the states within 0.1 eV of the edge.", "The remaining notes are on the crystal's structure and ground state.", "A real form can lie above another if it is made at high pressure or temperature. DFT can also misrank two forms, as r²SCAN puts rutile above anatase, and hcp Co above bcc.", "The gap in r²SCAN is typically 20 to 30% too narrow, by our tests."], "caution": "Some of these results are doubtful; see the notes after them.", "values": {"electron_mass_mₑ": 0.47, "electron_masses_by_direction_mₑ": {"along a": 0.46, "along b": 0.47, "along c": 0.49}, "electron_density_of_states_mass_mₑ": 0.46, "effective_density_of_conduction_states_at_300_K_per_cm3": 7.9e+18, "conduction_bottom_at": "Γ", "distance_to_the_next_conduction_band_eV": 2.58, "hole_mass_mₑ": 6.0, "hole_masses_by_direction_mₑ": {"along a": 4.4, "along c": 5.3, "along b": 12}, "hole_density_of_states_mass_mₑ": 5.9, "effective_density_of_valence_states_at_300_K_per_cm3": 3.6e+20, "valence_top_at": "Γ", "distance_to_the_next_valence_band_eV": 0.0}, "structure": {"cell": {"a": 7.048, "b": 7.068, "c": 7.139}, "sites": [["Ga", "4a", 0.1752, 0, 0], ["As", "4b", 0, 0.3293, 0.25], ["O", "8c", 0.0216, 0.2027, 0.0514], ["O", "8c", 0.1921, 0.4672, 0.282]], "relaxed_in": "r²SCAN", "starting_structure": "a calculated one from the Materials Project"}, "ground_state": {"method": "r²SCAN", "program": "dft", "energy_above_hull_meV_per_atom": 13, "magnetic_order": "none"}, "notes_on_the_results": {"notes": ["The remaining notes are on the crystal's structure and ground state.", "The crystal lies 13 meV per atom above another structure of this formula, a measured one (COD 1518033) in space group P3_121."], "on_the_method": {"known_error": "We have no test on bands as narrow as its holes', whose masses depend strongly on the functional, and whose real carriers often hop as small polarons, while in our tests the electrons' masses of 12 semiconductors were 8% off HSE06's."}}, "run_times": {"this_property": ["r²SCAN single point with band energies (12 atoms, 72 k-points, bands at 62 k-points): 26 s on 4 vCPUs (Intel Xeon).", "r²SCAN single point with band energies, 4 runs (12 atoms, 72 k-points): from 10 s (bands at 213 k-points) to 15 s (bands at 320 k-points) on 16 vCPUs (AMD EPYC), summing to 50 s.", "BoltzTraP2, band interpolation and Boltzmann transport (12 atoms, 6 bands, 371 irreducible k-points): 5 s on 4 vCPUs (AMD EPYC).", "Together these used 15 vCPU-minutes."]}}